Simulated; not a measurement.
{"formula": "RbLiPuBr5", "space_group": "C2/c", "property": "orbital make-up of the electronic states", "method": {"name": "r²SCAN+U (U = 1 eV on Pu), with Löwdin's projections of the states", "program": "dft", "known_error": "We haven't tested it with a U on an f shell, and without a U another choice of orbitals often changes a share by 10 to 60% of itself, and typically moves a centre by 0.1 eV, or by 0.3 for an early metal's d and 0.7 for a metal's p."}, "notes": ["The DFT code projects the states on free atoms' orbitals, made orthogonal by Löwdin's method, and our own script averages over energy, so counts and shares are approximate.", "A shell's centre is the mean energy of the middle 80% of its filled states, over all its element's atoms, and its marks are the means around their 10% and 90% points. Its count includes its share of the bonds, so a formally empty shell has one too.", "Energies are from the valence-band top, and states are counted down to −12 eV, or −17 for Rb 4p, Pu 6d and Br 4p. A shell may have gaps between its marks, so its centre is a mean and needn't be a level. Weight in a distant band can pull a mark far out, and the centre too.", "The U lowers the filled states of the shell that it acts on and raises the empty ones, so these figures depend on its size.", "In reality the 5f states of Pu are much changed by spin–orbit coupling and by correlation, which are left out, so their figures are only a rough guide.", "The shares of the highest filled and the lowest empty state are means over any states that are degenerate with them. Those within 0.3 eV can differ, since a flatter band nearby can outweigh that state.", "The rest of the states lies in shells that aren't named, such as most elements' outer s, or in no orbital, as between the atoms. Most metals' empty p shells aren't projected on, so their neighbours' counts and shares take in part of that weight.", "The d shell of Pu is wide enough to take in part of the neighbours' states, so its weight in the filled states can be too high.", "These states are calculated without spin–orbit coupling, which would split Br 4p and Rb 4p.", "The remaining notes are on the crystal's structure and ground state.", "With spin–orbit coupling a gap in r²SCAN+U is usually too narrow, so it needn't be nearer the real one than the gap without.", "r²SCAN+U can choose the wrong magnetic order, or give one to a crystal that really has none."], "caution": "The crystal's structure or ground state is in some doubt; see the notes after the results.", "values": {"filled_shells": {"Rb 4p": {"electrons_per_atom": 6.0, "centre_eV": -9.89, "lower_mark_eV": -9.9, "upper_mark_eV": -9.9}, "Pu 6d": {"electrons_per_atom": 1.8, "centre_eV": null, "lower_mark_eV": null, "upper_mark_eV": -1.8}, "Pu 5f": {"electrons_per_atom": 5.2, "centre_eV": -0.59, "lower_mark_eV": -1.9, "upper_mark_eV": 0.0}, "Br 4p": {"electrons_per_atom": 5.5, "centre_eV": -1.91, "lower_mark_eV": -2.9, "upper_mark_eV": -1.2}}, "shares_within_0.3_eV_of_the_valence_band_top_percent": {"Pu 5f": 87, "Br 4p": 12, "the rest": 1}, "shares_within_0.3_eV_of_the_conduction_band_bottom_percent": {"Pu 5f": 92, "Br 4p": 6, "the rest": 1}, "shares_of_the_highest_filled_state_percent": {"Pu 5f": 90, "Br 4p": 9, "the rest": 1}, "shares_of_the_lowest_empty_state_percent": {"Pu 5f": 94, "Br 4p": 5, "the rest": 1}, "other_spins_edge_below_the_valence_band_top_eV": 1.0, "other_spins_edge_above_the_conduction_band_bottom_eV": 1.71, "top_and_bottom_have_opposite_spins": false}, "structure": {"cell": {"a": 9.412, "b": 12.807, "c": 10.67, "beta": 112.73}, "sites": [["Rb", "4e", 0, 0.3553, 0.25], ["Li", "4e", 0, 0.6919, 0.25], ["Pu", "4a", 0, 0, 0], ["Br", "4e", 0, 0.0888, 0.25], ["Br", "8f", 0.1147, 0.2017, 0.6127], ["Br", "8f", 0.1896, 0.4287, 0.9331]], "relaxed_in": "r²SCAN+U (U = 1 eV on Pu)", "starting_structure": "a calculated one from the Alexandria database"}, "ground_state": {"method": "r²SCAN+U", "program": "dft", "energy_above_hull_meV_per_atom": 30, "magnetic_order": "ferromagnetic", "kind_of_order_is_decided_in_this_method": false}, "notes_on_the_results": {"notes": ["Part of Pu 6d lies far down, among the s bands, which pull its lower mark down to −14.1 eV, and can pull its centre too, which comes out at −4.55 eV, so neither is given as a value.", "The highest energy at which Rb 4p holds most of the states is −9.80 eV, and the next band begins 5.90 eV above that.", "The remaining notes are on the crystal's structure and ground state.", "The ground state's moments on plutonium are the spins alone, without the orbital moments that spin–orbit coupling brings. The real moments on plutonium, and their order, may be quite different, or they may vanish.", "The magnetic order is undecided, since the lowest states are too close to rank with confidence.", "The electrons with a U may settle in several states, and this is the lowest that a search found in this cell."]}, "run_times": {"this_property": ["r²SCAN+U single point with density of states (16 atoms, 48 k-points, 384-point k-mesh for the density of states, spin-polarised): 2.9 min on 16 vCPUs (Intel Xeon)."]}}